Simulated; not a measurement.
{"formula": "MgV2I6", "space_group": "C2/m", "property": "Bader charges", "method": {"name": "r²SCAN+U+rVV10 (U = 1 eV on V), with Bader's analysis of the density", "program": "our DFT code", "known_error": "In our tests on over 100 crystals, our DFT code's and VASP's mean charges of an element differed by 0.01 e in the median, and by about 0.3 e at most, in perchlorates, where our DFT code's match a calculation with all the electrons."}, "notes": ["Sites are numbered by element in the order of the structure's list, and are given only where an element's atoms differ by 0.05 e or more.", "A Bader charge is not an oxidation state: in a salt it's usually smaller, and in an alloy it also counts how the atoms share the space.", "Our own script averages the atoms' charges, and gives any maximum of the density on a bond between two like atoms of a non-metal or metalloid to those atoms.", "The values leave out spin–orbit coupling.", "The remaining notes are on the crystal's structure and ground state.", "In our tests on five chlorides and bromides, the gap in r²SCAN with a U was up to 1.5 eV too narrow.", "r²SCAN+U+rVV10 can choose the wrong magnetic order, or give one to a crystal that really has none."], "structure": {"cell": {"a": 18.047, "b": 4.116, "c": 8.313, "beta": 104.12}, "sites": [["Mg", "2a", 0, 0, 0], ["V", "4i", 0.3335, 0, 0.6668], ["I", "4i", 0.1662, 0, 0.0925], ["I", "4i", 0.1699, 0, 0.5748], ["I", "4i", 0.4974, 0, 0.7512]], "relaxed_in": "r²SCAN+U+rVV10 (U = 1 eV on V)", "starting_structure": "a calculated one from the Alexandria database"}, "values": {"mean_charges_e": {"Mg": 1.67, "V": 1.22, "I": -0.69}, "charges_of_unlike_sites_e": {"I1": -0.69, "I2": -0.61, "I3": -0.76}, "mean_basin_volumes_Å3": {"Mg": 6.4, "V": 13.4, "I": 44.3}}, "ground_state": {"method": "r²SCAN+U+rVV10", "program": "our DFT code", "energy_above_hull_meV_per_atom": 0, "magnetic_order": "antiferromagnetic"}, "run_times": {"this_property": ["Our DFT code, r²SCAN+U+rVV10 single point with Bader charges (18 atoms, 72 k-points, spin-polarised): 43 s on 16 vCPUs (Intel Xeon)."]}}